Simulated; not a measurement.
{"formula": "YSiO2N", "space_group": "Cmcm", "property": "band gap under pressure", "method": {"name": "r²SCAN, from cells of slightly less and more volume with the shape and atoms relaxed, at 0 K", "program": "dft", "known_error": "In our tests of r²SCAN on nine mostly stiff crystals without moments, the gap's dE/d ln V was on average 1.0 eV from the measured one and its dE/dP 7 meV per GPa, though a soft crystal's error per GPa can be many times that."}, "notes": ["The remaining notes are on the crystal's structure and ground state.", "The gap in r²SCAN is typically 20 to 30% too narrow, by our tests."], "structure": {"cell": {"a": 12.176, "b": 6.983, "c": 9.139}, "sites": [["Y", "4a", 0, 0, 0], ["Y", "8e", 0.3253, 0, 0], ["Si", "4c", 0, 0.4146, 0.25], ["Si", "8g", 0.1228, 0.7866, 0.25], ["O", "8f", 0, 0.3027, 0.0913], ["O", "16h", 0.1801, 0.155, 0.5945], ["N", "4c", 0, 0.9009, 0.25], ["N", "8g", 0.1186, 0.5437, 0.25]], "relaxed_in": "r²SCAN", "starting_structure": "a calculated one from the Open Quantum Materials Database"}, "values": {"gap_slope_with_pressure_meV_per_GPa": 15.5, "gap_slope_with_log_volume_eV": -2.02, "least_direct_gap_slope_with_log_volume_eV": -2.02, "hydrostatic_bulk_modulus_GPa": 131}, "ground_state": {"method": "r²SCAN", "program": "dft", "energy_above_hull_meV_per_atom": 3, "band_gap_eV": 4.6, "magnetic_order": "none"}, "notes_on_the_results": {"notes": ["With 2% less and more volume (steps of 0.02 in ln V), and the shape and atoms relaxed, the pressure changes by +2.71 and −2.52 GPa, which is a bulk modulus of 131 GPa. Each 1% of volume changes a by 0.50%, b by 0.44% and c by 0.06%.", "The r²SCAN gap changes by +38 meV when squeezed and by −43 meV when stretched, so dE/d ln V is −2.02 eV and dE/dP is 15.5 meV per GPa.", "The gap stays direct, so the least direct gap has nearly the same slope."]}, "run_times": {"this_property": ["r²SCAN relaxation in a fixed cell, 6 runs (30 atoms, 96 k-points): from 9 s (3 steps) to 30 s (4 steps) on 16 vCPUs, summing to 95 s.", "r²SCAN single point with band energies, 3 runs (30 atoms): from 10 s (24 k-points, bands at 26 k-points) to 18 s (32 k-points, bands at 39 k-points) on 16 vCPUs (Intel Xeon), summing to 40 s.", "Together these used 36 vCPU-minutes."]}}